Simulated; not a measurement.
{"formula": "Rb2PaNpO6", "space_group": "P4/mmm", "property": "effective masses", "method": {"name": "r²SCAN without spin–orbit coupling or phonons, as the bare bands' conductivity masses, averaged over each edge's carriers at 300 K", "program": "The DFT code and BoltzTraP2 26.3.1"}, "notes": ["A carrier's mass is the harmonic mean over directions.", "The distance to the next band is the least at one k-point, among the states within 0.1 eV of the edge.", "The moments are held in their order, which a real crystal may have lost at 300 K. Another order, even of nearly the same energy, can halve or double a heavy mass.", "Values are capped at 50 mₑ. A heavier mass is only rough, and the interpolation's noise can make it far too light.", "In reality an actinide's 5f bands are much changed by spin–orbit coupling and by correlation, which are left out, so the figures for any edge that is made of them are only a rough guide.", "The remaining notes are on the crystal's structure and ground state.", "Few compounds of Pa have been made, so a missing competing phase is likelier than usual.", "A partly filled 5f shell has several states in r²SCAN, and a calculation can end in one that is up to 0.1 eV per atom above the lowest, with another gap and another ranking of the magnetic orders.", "The ground state's moments on neptunium are the spins alone, without the orbital moments that spin–orbit coupling brings. The real moments on neptunium, and their order, may be quite different, or they may vanish.", "r²SCAN puts the filled 5f levels of neptunium too high and the empty ones too low, so the real gap may be much wider than r²SCAN's, as it was by 1.5 to 2 eV in our tests of three dioxides.", "With spin–orbit coupling a gap in r²SCAN is usually too narrow, so it needn't be nearer the real one than the gap without.", "r²SCAN can choose the wrong magnetic order, or give one to a crystal that really has none."], "caution": "Some of these results are doubtful; see the notes after them.", "structure": {"cell": {"a": 4.349, "c": 8.661}, "sites": [["Rb", "2g", 0, 0, 0.2574], ["Pa", "1c", 0.5, 0.5, 0], ["Np", "1d", 0.5, 0.5, 0.5], ["O", "2e", 0, 0.5, 0.5], ["O", "2f", 0, 0.5, 0], ["O", "2h", 0.5, 0.5, 0.2543]], "relaxed_in": "r²SCAN", "starting_structure": "a calculated one from the Alexandria database"}, "values": {"electron_mass_mₑ": 7.5, "electron_masses_by_direction_mₑ": {"in the ab plane": 5.1, "along c": "over 50"}, "electron_density_of_states_mass_mₑ": 12, "effective_density_of_conduction_states_at_300_K_per_cm3": 1e+21, "distance_to_the_next_conduction_band_of_its_spin_eV": 0.0, "hole_mass_mₑ": "over 50", "hole_masses_by_direction_mₑ": {"in the ab plane": "over 50", "along c": "over 50"}, "hole_density_of_states_mass_mₑ": 31, "effective_density_of_valence_states_at_300_K_per_cm3": 4.3e+21, "distance_to_the_next_valence_band_of_its_spin_eV": 0.64}, "ground_state": {"method": "r²SCAN", "program": "dft", "energy_above_hull_meV_per_atom": 44, "magnetic_order": "antiferromagnetic"}, "notes_on_the_results": {"notes": ["Spin–orbit coupling, which is left out, takes much of r²SCAN's gap, so the real masses may be far from these, and even several times lighter.", "Electrons: 5.07 mₑ in the ab plane and 280 along c, with a harmonic mean of 7.53. Their density-of-states mass, with all bands and valleys, is 11.8 mₑ. Two bands of one spin meet at the edge, to within 5 meV.", "Holes: 120 mₑ in the ab plane and 2300 along c, with a harmonic mean of 170. Their density-of-states mass, with all bands and valleys, is 30.7 mₑ. At the edge's own wavevector, the next band of its spin lies 0.67 eV lower. Among the states within 0.1 eV of the edge, that vertical distance falls to about 0.64 eV.", "The gap of these bands, 0.73 eV, is well under HSE06's, 2.97, so their edges may be other states than the real ones, or have other shapes.", "The magnetic cell is twice as large as the crystal's primitive cell. That folds the bands, so the next band can be the same one, brought from another wavevector."], "on_the_method": {"known_error": "We have no test on magnets or on bands as narrow as its electrons' and holes', whose masses depend strongly on the functional, and whose real carriers often hop as small polarons."}}, "run_times": {"this_property": ["r²SCAN single point with band energies, 6 runs (20 atoms, 256 k-points, spin-polarised): from 59 s (bands at 2 k-points) to 3.1 min (bands at 320 k-points) on 16 vCPUs (Intel Xeon), summing to 12 min.", "BoltzTraP2, band interpolation and Boltzmann transport (20 atoms, 8 bands, 165 irreducible k-points): 6 s on 4 vCPUs (AMD EPYC).", "Together these used 3.2 vCPU-hours."]}}